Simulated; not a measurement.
{"formula": "CaMg(CO3)2", "space_group": "R-3", "property": "the electronic and static permittivities, Born charges and optical vibrations at Γ", "method": {"name": "the dielectric response, starting from the crystal as relaxed in HSEsol", "program": "our DFT code", "run_in": "HSEsol", "as_run": ["Our DFT code calculated the response to a field and the vibrations at Γ by perturbation theory in HSEsol, for the relaxed crystal. The force constants come from a coarser k-mesh than usual, and are corrected by the change that r²SCAN shows between the two."], "by_quantity": ["birefringence: HSEsol, of the electrons alone, at long wavelengths; in size", "refractive index: HSEsol, of the electrons alone, at long wavelengths"], "in_general": "Perturbation theory gives the electronic permittivity and, except in most magnets, the Born charges. Where it can't take the ground state's functional, another stands in. Harmonic vibrations give the ions' part. Against measurements, r²SCAN's electronic permittivity was typically 5% off (HSE06's 2%), at worst 31% high or 66% low, and the top frequency 3%. Across 120 crystals, r²SCAN's static permittivity was typically 4% off below 20, and 21% above. Our DFT code gives the electrons' response and force constants. A repeat uses VASP. Our own scripts take slopes where runs give only forces or Berry phases, impose symmetry and sum rules, find the modes, and apply Gonze and Lee's formulas."}, "notes": ["Our DFT code calculated the response to a field and the vibrations at Γ by perturbation theory in HSEsol, for the relaxed crystal. The force constants come from a coarser k-mesh than usual, and are corrected by the change that r²SCAN shows between the two."], "structure": {"cell": {"a": 4.777, "c": 15.843}, "sites": [["Ca", "3a", 0, 0, 0], ["Mg", "3b", 0, 0, 0.5], ["C", "6c", 0, 0, 0.2427], ["O", "18f", 0.033, 0.2819, 0.2437]], "relaxed_in": "HSEsol", "starting_structure": "a measured one from the Crystallography Open Database"}, "values": {"electronic_permittivity": 2.62, "static_permittivity": 7.3, "refractive_index": 1.618, "birefringence": 0.164, "lowest_optical_vibration_at_Γ_in_cm⁻¹": 157, "highest_vibration_at_Γ_without_the_longitudinal_shift_in_cm⁻¹": 1511, "highest_vibration_at_Γ_with_the_longitudinal_shift_in_cm⁻¹": 1647}, "notes_on_the_results": {"notes": ["Electronic permittivity ε∞, with the ions held: 2.79 in the plane of a and b and 2.27 along c, with a mean of 2.62. Well below the gap and above the vibrations, the mean gives a refractive index of 1.618, and the birefringence is 0.164, with the lower index for a field along c.", "Born charges in e, as means over directions: Ca +2.43, Mg +2.24, C +2.27 (principal values +0.48, +3.17 and +3.17), O −1.54 (principal values −2.48, −1.29 and −0.84).", "Static permittivity, with the ions free and the cell held: 7.78 in the plane of a and b and 6.30 along c, with a mean of 7.29. Of the 4.67 that the ions add to the mean, 1.29 comes from the vibration at 157 cm⁻¹ (kinetic energy 61% O and 35% Ca), 1.19 from that at 358 cm⁻¹ (63% Mg and 31% O) and 0.87 from that at 157 cm⁻¹ (69% O and 26% Ca). The polar vibrations' mean frequency, weighted by what each adds and taken over inverse squares, is 209 cm⁻¹.", "Optical vibrations at Γ, without the longitudinal shift, run from 157 to 1511 cm⁻¹, and number 27. The lowest one's kinetic energy is 61% O and 35% Ca, and the highest one's 74% C and 26% O. With the field that a long polar wave brings, the highest frequency in any direction is 1647 cm⁻¹."]}, "run_times": {"this_calculation": ["Our DFT code, HSEsol DFPT Γ-point phonons with their ground state (10 atoms, 81 k-points): 9.3 min on 16 vCPUs (Intel Xeon).", "Our DFT code, r²SCAN DFPT Γ-point phonons with their ground state, 2 runs (10 atoms): 43 s (98 k-points) and 1.8 min (81 k-points) on 16 vCPUs (Intel Xeon).", "Our DFT code, HSEsol single point (10 atoms, 25 k-points): 7 s on 16 vCPUs (Intel Xeon).", "Our DFT code, HSEsol DFPT permittivity and Born charges with their ground state (10 atoms, 25 k-points, 72-point k-mesh for the field's response in a reduced basis, 3×3×3 k-mesh for the exact exchange in that response): 8.5 min on 32 vCPUs (AMD EPYC).", "Together these used 7.7 vCPU-hours."]}}